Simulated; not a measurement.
{"property": "migration barrier, by several methods", "host": "SrTiO3", "host_structure": "tetragonal", "defect": "interstitial Ca", "charge": 2, "unpaired_electrons": 0, "definition": "The highest point of the lowest path that was found on which the guest can travel without end in at least one direction, counted from the defect's lowest form (a form is a relaxed local minimum), at a fixed charge and spin. As for diffusion in equilibrium, the path needn't pass through that form, though a guest that starts there has to get out of it first. The guest may take a host atom's site while that atom stays beside it (within 3.3 Å for the lowest form, unless the path has a lower one, and about 4.7 Å on the way, or 0.3 Å more in the larger cell). It leaves out the energy to form the defect, and any trapping at others. That path is r²SCAN's, for travel in all three dimensions, to within about 0.05 eV. Only this charge was tried. It needn't be the stable one at a given Fermi level.", "in_every_method": "The structures are r²SCAN's, in fixed supercells on the host's r²SCAN lattice, and the other methods' values are at those. A method shares the doubts of those that it builds on. There is no zero-point, thermal or spin–orbit term, and the two functionals have no added dispersion term. The values are for supercells with no spin polarisation, and a state with opposite moments on two parts of the defect can be lower. A charged cell has a uniform background, and no correction, which would nearly cancel in a barrier.", "check_against_measurements": "The only measured barriers of interstitials in oxides were of H, Li and He in TiO₂, SnO₂ and In₂O₃. The methods agreed far better with each other than with those. The search can miss a lower form or path, which no later method would mend, and a measured barrier can include trapping or be along a harder direction.", "methods": [{"method": "r²SCAN", "program": "dft", "how": "Plane-wave PAW DFT, on the host's r²SCAN lattice, with the supercell fixed and all atoms free. Forms were relaxed from many starts and joined by climbing-image elastic bands, in r²SCAN at 420 eV, in 80 sites with one mean-value k-point. The search then went on from its low forms and hops in 270 sites with one mean-value k-point. In all it took 101 relaxations and 58 bands in r²SCAN. r²SCAN's barrier is from single points on the deciding structures, at 520 eV with 2×2×2 k-points. Those runs were made earlier, and aren't among the times below.", "known_error": "It missed 5 measured barriers in oxides by 0.42 eV on average (at worst 1.16 too low).", "barrier_eV": 1.4}, {"method": "HSE06", "program": "dft", "how": "r²SCAN's value, plus the change from r²SCAN to HSE06 in self-consistent single points, in 80 sites at 520 eV with one mean-value k-point.", "known_error": "It missed 5 measured barriers in oxides by 0.44 eV on average (at worst 1.17 too low).", "barrier_eV": 1.32}, {"method": "RPA+ on r²SCAN's orbitals", "program": "dft", "how": "r²SCAN's value, plus the change from r²SCAN to exact exchange with random-phase correlation and a local short-range correction, evaluated once on r²SCAN's orbitals. That is for the whole cell of 80 sites at 500 eV, without the cores' correlation, at the one k-point (½, ½, 0).", "known_error": "It missed 5 measured barriers in oxides by 0.47 eV on average (at worst 1.16 too low). Another k-point moved its change by up to 0.24 eV in a test with a small gap, and by 0.03 or less in four others.", "barrier_eV": 1.51, "each_run_with_its_scf": ["18.0 minutes on 32 vCPUs, with 21 GiB", "13.9 minutes on 32 vCPUs, with 21 GiB"]}, {"method": "RPA+ on HSE06's orbitals", "program": "dft", "how": "HSE06's value, plus the change from HSE06 to exact exchange with random-phase correlation and a local short-range correction, evaluated once on HSE06's orbitals. That is for the whole cell of 80 sites at 500 eV, without the cores' correlation, at the one k-point (½, ½, 0).", "known_error": "It missed 5 measured barriers in oxides by 0.47 eV on average (at worst 1.16 too low). Other k-points moved its change by up to 0.05 eV in five hops in Si and Ge.", "barrier_eV": 1.47, "each_run_with_its_scf": ["20.3 minutes on 32 vCPUs, with 28 GiB", "21.2 minutes on 32 vCPUs, with 28 GiB"]}, {"method": "CCSD(T) embedded in RPA+", "program": "dft", "how": "The value in RPA+ on HSE06's orbitals, plus the change when coupled cluster with singles, doubles and perturbative triples replaces it for 88 electrons on and around 1 Ca, 1 Sr and 9 O, in the same cell and at the same k-point. It keeps about 8 to 11 virtual natural orbitals for each occupied one, with an MP2 correction for more. The rest of the crystal stays in RPA+.", "known_error": "It missed 5 measured barriers in oxides by 0.46 eV on average (at worst 1.13 too low). A larger region or more virtual orbitals moved it by up to 0.03 eV in five simple closed-shell hops.", "barrier_eV": 1.53, "each_run_with_its_scf_and_rpa": ["58.9 minutes on 60 vCPUs, with 66 GiB", "108.8 minutes on 60 vCPUs, with 65 GiB"]}], "warnings_in_those_runs": {"correlation_precision": "With these settings, the correlated method runs partly below double precision."}, "structures": {"about": "r²SCAN's places in the smaller cell, in Å, of the atoms near the change, at the minimum and then at the saddle, where like atoms are paired by nearness. The saddle needn't lie beside the minimum, so the arrows needn't show a single hop, and an atom's periodic image may be nearer to the guest than the place that is shown. A star marks CCSD(T)'s region.", "unit_cell_ang": [[5.518, 0.0, 0.0], [0.0, 5.518, 0.0], [0.0, 0.0, 7.827]], "supercell_ang": [[-11.036, 0.0, 0.0], [0.0, 11.036, 0.0], [5.518, -5.518, -7.827]], "atoms": ["Ca* 0.00 0.00 0.00 → 0.61 0.70 -0.44", "Sr* -0.03 0.03 -2.42 → -0.43 -0.46 -2.22", "O* 1.36 1.43 0.93 → 1.66 1.81 0.80", "O* -1.46 -1.39 -3.56 → -1.55 -1.44 -3.73", "O* 1.37 -1.37 0.96 → 1.24 -1.16 0.65", "O* -1.43 -1.36 0.93 → -1.47 -1.43 0.55", "O* -1.41 1.41 0.91 → -1.24 1.30 0.69", "O* -0.02 2.41 -1.27 → -0.04 2.77 -1.27", "O* 1.40 -1.40 -3.55 → 1.38 -1.50 -3.41", "O* -1.46 1.46 -3.54 → -1.52 1.41 -3.40", "O* 1.39 1.46 -3.56 → 1.18 1.22 -3.15", "O 2.33 0.02 -1.26 → 2.70 0.04 -1.27", "O -0.02 -2.33 -1.26 → -0.09 -2.73 -1.44", "O -2.41 0.02 -1.27 → -2.73 -0.03 -1.42", "Ti 0.00 2.81 0.59 → 0.01 3.05 0.70", "Ti 2.81 0.00 0.59 → 2.99 -0.02 0.66", "Sr -0.01 0.01 2.85 → 0.00 0.00 2.64", "Ti 0.00 -2.83 -3.43 → 0.03 -2.97 -3.51", "Ti -2.81 0.00 0.59 → -2.66 0.02 0.48", "Ti 0.00 -2.81 0.59 → 0.06 -2.70 0.48", "Ti -2.85 0.00 -3.45 → -2.95 0.01 -3.53", "Ti 0.00 2.85 -3.45 → 0.01 2.71 -3.33", "Ti 2.83 0.00 -3.43 → 2.74 -0.01 -3.34", "Sr 0.00 0.00 -5.49 → 0.00 0.00 -5.43", "Sr 2.70 2.72 -1.39 → 2.84 2.83 -1.38"]}, "run_times": ["r²SCAN single point, in the DFT code, 2 runs (81 atoms): 10 s each on 16 vCPUs (AMD EPYC).", "HSE06 single point, in the DFT code, 2 runs (81 atoms): 40 to 42 s each on 16 vCPUs (AMD EPYC).", "RPA+ single point on r²SCAN's orbitals, in the DFT code, 2 runs (81 atoms): 833 to 1,081 s each on 32 vCPUs (AMD EPYC).", "RPA+ single point on HSE06's orbitals, in the DFT code, 2 runs (81 atoms): 1,220 to 1,274 s each on 32 vCPUs (AMD EPYC).", "CCSD(T) within RPA+ single point on HSE06's orbitals, in the DFT code, 2 runs (81 atoms): 3,537 to 6,529 s each on 60 vCPUs (AMD EPYC, Intel Xeon)."]}